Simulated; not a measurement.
{"subject": "AlAs with Mg on 3.12% of the Al sites (6.8×10²⁰ cm⁻³)", "series": ["Dopants on 3.12% of the Al sites of AlAs (6.8×10²⁰ cm⁻³)", "Mg on Al in AlAs"], "host": {"name": "AlAs", "space_group": "F-43m", "conventional_vectors_ang": {"a": [5.679, 0.0, 0.0], "b": [0.0, 0.0, 5.679], "c": [0.0, -5.679, 0.0]}, "about": "Its lattice was relaxed beforehand in our DFT code, with r²SCAN.", "conduction_edge_at": "X", "valence_edge_at": "Γ"}, "cell": {"about": "One neutral dopant in a periodic cell with the undoped lattice, so the dopants form an ordered array, all of them substitutional, with no pairs, clusters or compensating defects. It doesn't show whether so much can be dissolved, or how much of it would be active in a real sample. In particular, one neutral dopant can't form a negative DX centre by taking another's electron.", "formula": "Al31As32Mg", "nearest_dopants_apart_ang": 11.4, "vectors_ang": [[11.357, 0.0, 0.0], [0.0, 11.357, 0.0], [0.0, 0.0, 11.357]]}, "structure": {"method": "r²SCAN in VASP 6.6.1 (our patched build), on a k-mesh of 3×3×3, through Γ, with our own optimiser. PBEsol first relaxed 6 starts with no symmetry in a cell of 64 atoms: the dopant on its site, with its neighbours moved out or in, with a bond broken in either of two ways, and shaken. r²SCAN then relaxed the lowest few there, each with the symmetry that it nearly had, and the best once more with no symmetry and a bond stretched. A form with less symmetry is taken only if it's lower by about 0.03 eV. In r²SCAN, a dopant whose valence differs from the replaced atom's began with a moment, and unless one is given lost it, or was lower without it. A hybrid's own relaxation, which wasn't run, might trap a carrier that this leaves free.", "site": "Al site, beside 4 As", "point_group": "-43m", "keeps_the_site's_symmetry": true, "dopant's_move_ang": 0.0, "bonds_ang": ["As 2.555", "As 2.555", "As 2.555", "As 2.555"], "the_replaced_atom's_bonds_ang": ["As 2.459", "As 2.459", "As 2.459", "As 2.459"], "atoms_near_the_dopant_ang": ["Mg 0.000 0.000 0.000", "As 1.475 -1.475 -1.475", "As 1.475 1.475 1.475", "As -1.475 -1.475 1.475", "As -1.475 1.475 -1.475", "Al 0.019 2.845 2.845", "Al -0.019 2.845 -2.845", "Al -0.019 -2.845 2.845", "Al 0.019 -2.845 -2.845", "Al 2.845 0.019 2.845", "Al 2.845 -0.019 -2.845", "Al 2.845 2.845 0.019", "Al 2.845 -2.845 -0.019", "Al -2.845 -0.019 2.845", "Al -2.845 0.019 -2.845", "Al -2.845 2.845 -0.019", "Al -2.845 -2.845 0.019"]}, "lattice_strain": {"method": "r²SCAN in VASP 6.6.1 (our patched build): the doped cell's stress, less the undoped cell's and corrected for the plane waves' cutoff and the forces left on its atoms, over the host's stiffness. This is the strain that would free the cell, to first order, averaged over the dopant's orientations. It includes the free carriers' own effect. The bands below are at the undoped lattice, and the gap's further change is the undoped host's under this strain, in r²SCAN.", "known_error": "Against measured lattices, for 17 dopants in Si, Ge, diamond, GaAs, GaSb and two oxides, the median error in the strain over the dopants' density was 0.25 Å³, or 9%, with every sign right, which passed our check. In those oxides, Nb's in SrTiO₃ was 1% too large, and Sn's in In₂O₃ 37% too small. It has no layered host.", "mean_linear_strain_percent": 0.162, "linear_strain_over_the_dopants'_density_ang3": 2.38, "gap's_further_change_eV": 0.007}, "bands": {"method": "Each method is a self-consistent run in VASP 6.6.1 (our patched build) on the structure above, with a Gaussian smearing of 0.08 eV and no spin–orbit coupling. Our own script unfolds its orbitals by projecting them on the host's Bloch states. A doped cell's band edge is where most of the weight of the host's edge state has gone, so the dopant's own states may lie in the gap beyond it. Where the dopant splits degenerate states, an edge or valley is the mean of those that fold onto one k-point of the cell. Changes are from the same cell with no dopant, and an edge's own shift is against the mean potential at the cores of the host's atoms beyond the dopant's neighbours. A share on an atom is that of the weight within all the atoms' spheres. Carriers count as free where over half of their orbital (or 35%, if that gives a whole number of them) lies on the host's few states nearest the edge, or nearly all on its nearest dozen, and the edge itself holds some. Two filled orbitals that share one such state evenly count as one. The plane waves reach 330 eV, with the PAW files Al_GW, As_GW and Mg_GW. The undoped host's Fermi surface for that many carriers comes from fine k-meshes of its primitive cell, in the same method, at 0 K, and gives the rigid bands' values. The unfolded band's shift and slope at 4 pairs of k-points then give the values with the dopant, and those with the same carriers in a uniform background in its place. Those points lie away from the array's Bragg planes, on HSE06's surface for the nearest of 0.5, 1, 2 or 3 carriers in the cell. An ordered array also slows an orbital just by mixing in the host's states that it folds nearby, as a random alloy wouldn't. So the slope is divided by that which the same mixture of up to 14 of the nearest would have in the rigid bands. The Fermi level and the edges keep the array's repulsion between those states, except among nearly level ones, whose mean is taken. The optical mass is ne²/ε₀ωp², with ωp unscreened, so a measured plasma edge lies lower by about √ε∞. It has no enhancement by phonons. None of these functionals has the carriers' dynamical screening, which narrows a real doped crystal's gap, and only the hybrid has part of their exchange. The array folds host states near the valence edge onto each other, and the dopant's self-consistent potential mixes them. The scattering potential is the root-mean-square matrix element between those that first become nearly level, about 0.17 eV from the edge and 0.55 Å⁻¹ apart, times the cell's volume. Where a second band is nearly level at the same wavevector, the mean includes the element with it too, which may be zero by symmetry. In the Born approximation the rate of scattering between them goes as its square. It isn't a mobility, and says nothing of scattering between other states. It's left out where the dopant mixes them strongly with further levels.", "known_error": "The masses missed our check against measured plasma energies: for 10 pairs of host and dopant, HSE06's median error was 32%, and the meta-GGAs' 19 to 34%. In HSE06, Mo in In₂O₃ got no mass, and counts as a miss. P in Ge was within 1%, Sn in In₂O₃ about 10% too light, C in GaAs 45% too heavy, and Nb in SrTiO₃ 65% too light. Two labs' masses for Al in ZnO themselves differ by a factor of 1.8. The rise of the absorption edge, or of the Fermi level over the valence edge, missed our check: for 10 donors in oxides and GaN, HSE06's was always above the measured one, by a median of 0.24 eV, or 82%, and the meta-GGAs' by 0.23 to 0.29 eV. It had the right order in 39 of the 41 pairs of one lab's samples that differ by over 0.05 eV. The gap's narrowing by carriers missed our check: for Si in β-Ga₂O₃ and Zn in GaAs, HSE06 gave only about 12% of that inferred from measurements, and the meta-GGAs about 5%. In our tests on F in ZnO and Al in Si, a cutoff of 620 eV with finer grids moved the meta-GGAs' change of gap, Fermi level and mass by at most 1%. For Al in 54 atoms of Si, a finer k-mesh moved HSE06's by 3%, 1% and under 1%. The array's shape matters. For 147 dopants in two shapes of cell, scaled to one concentration, r²SCAN's change of gap differed by a median of 0.012 eV (28% of it), and for one in ten by over 0.04 eV, or more than its own size. Between two shapes of cell, for 120 donors and acceptors in r²SCAN, the dopant's effect on the Fermi level differed by a median of 0.006 eV (2% of its depth), and for one in ten by over 0.04 eV (9%). Its effect on the mass differed by under 4% of the mass for nine in ten.", "HSE06, a screened hybrid": {"k_mesh": "2×2×2, shifted off Γ", "spin": "It was run without spin.", "outcome": "Each dopant gives 1 free hole to the host's valence band, or 6.8×10²⁰ cm⁻³.", "undoped_gap_eV": 2.086, "gap_change_eV": -0.046, "conduction_edge": {"shift_eV": 0.048, "weight_kept_percent": 99, "on_the_dopant_percent": 0.5}, "valence_edge": {"shift_eV": 0.094, "weight_kept_percent": 94, "on_the_dopant_percent": 0.8}, "free_holes": {"with_the_dopant": {"fermi_level_below_the_valence_edge_eV": 0.135, "fermi_level_below_the_conduction_edge_eV": 2.175, "optical_mass_in_electron_masses": 0.542, "unscreened_plasma_energy_eV": 1.32}, "undoped_in_a_uniform_background": {"gap_change_eV": 0.004, "fermi_level_below_the_valence_edge_eV": 0.153, "optical_mass_in_electron_masses": 0.52, "unscreened_plasma_energy_eV": 1.35}, "undoped_with_rigid_bands": {"fermi_level_below_the_valence_edge_eV": 0.15, "optical_mass_in_electron_masses": 0.523, "unscreened_plasma_energy_eV": 1.34, "states_at_the_fermi_level_per_eV_cm3": 6.7e+21}}, "band_at_the_fermi_surface": {"slope_over_the_undoped_band's": 0.96, "at_each_pair_of_k_points": [0.97, 0.96, 0.96, 0.96], "with_only_the_seven_nearest_put_down_to_the_array": 0.91, "with_the_array's_own_slowing": 0.88, "weight_kept_percent": 85, "on_the_dopant_percent": 1.1, "mostly_in_its_shell": "p", "on_the_replaced_atom_when_undoped_percent": 0.5}, "scattering_potential_for_holes_eV_ang3": 61.0}, "r²SCAN, a meta-GGA": {"k_mesh": "6×6×6, shifted off Γ", "spin": "It was started with a moment, and lost it.", "outcome": "Each dopant gives 1 free hole to the host's valence band, or 6.8×10²⁰ cm⁻³.", "undoped_gap_eV": 1.807, "gap_change_eV": -0.024, "conduction_edge": {"shift_eV": 0.05, "weight_kept_percent": 99, "on_the_dopant_percent": 0.5}, "valence_edge": {"shift_eV": 0.074, "weight_kept_percent": 94, "on_the_dopant_percent": 0.8}, "free_holes": {"with_the_dopant": {"fermi_level_below_the_valence_edge_eV": 0.125, "fermi_level_below_the_conduction_edge_eV": 1.908, "optical_mass_in_electron_masses": 0.572, "unscreened_plasma_energy_eV": 1.28}, "undoped_in_a_uniform_background": {"gap_change_eV": 0.025, "fermi_level_below_the_valence_edge_eV": 0.143, "optical_mass_in_electron_masses": 0.545, "unscreened_plasma_energy_eV": 1.31}, "undoped_with_rigid_bands": {"fermi_level_below_the_valence_edge_eV": 0.144, "optical_mass_in_electron_masses": 0.543, "unscreened_plasma_energy_eV": 1.32, "states_at_the_fermi_level_per_eV_cm3": 7e+21}, "rigid_bands'_change_with_spin_orbit_coupling": {"fermi_level's_depth_eV": 0.077, "optical_mass_percent": 26}}, "band_at_the_fermi_surface": {"slope_over_the_undoped_band's": 0.95, "at_each_pair_of_k_points": [0.95, 0.95, 0.95, 0.95], "with_only_the_seven_nearest_put_down_to_the_array": 0.89, "with_the_array's_own_slowing": 0.86, "weight_kept_percent": 84, "on_the_dopant_percent": 1.1, "mostly_in_its_shell": "p", "on_the_replaced_atom_when_undoped_percent": 0.5}, "scattering_potential_for_holes_eV_ang3": 58.0}, "TASK, a meta-GGA made for band gaps": {"k_mesh": "6×6×6, shifted off Γ", "spin": "It was started with a moment, and lost it.", "outcome": "Each dopant gives 1 free hole to the host's valence band, or 6.8×10²⁰ cm⁻³.", "undoped_gap_eV": 2.451, "gap_change_eV": -0.025, "conduction_edge": {"shift_eV": 0.052, "weight_kept_percent": 99, "on_the_dopant_percent": 0.4}, "valence_edge": {"shift_eV": 0.077, "weight_kept_percent": 94, "on_the_dopant_percent": 0.7}, "free_holes": {"with_the_dopant": {"fermi_level_below_the_valence_edge_eV": 0.124, "fermi_level_below_the_conduction_edge_eV": 2.551, "optical_mass_in_electron_masses": 0.579, "unscreened_plasma_energy_eV": 1.27}, "undoped_in_a_uniform_background": {"gap_change_eV": 0.028, "fermi_level_below_the_valence_edge_eV": 0.145, "optical_mass_in_electron_masses": 0.548, "unscreened_plasma_energy_eV": 1.31}, "undoped_with_rigid_bands": {"fermi_level_below_the_valence_edge_eV": 0.145, "optical_mass_in_electron_masses": 0.546, "unscreened_plasma_energy_eV": 1.31, "states_at_the_fermi_level_per_eV_cm3": 6.9e+21}}, "band_at_the_fermi_surface": {"slope_over_the_undoped_band's": 0.94, "at_each_pair_of_k_points": [0.94, 0.94, 0.94, 0.94], "with_only_the_seven_nearest_put_down_to_the_array": 0.89, "with_the_array's_own_slowing": 0.85, "weight_kept_percent": 84, "on_the_dopant_percent": 1.0, "mostly_in_its_shell": "p", "on_the_replaced_atom_when_undoped_percent": 0.5}, "scattering_potential_for_holes_eV_ang3": 61.0}, "LAK, a meta-GGA made for gaps and bonding": {"k_mesh": "6×6×6, shifted off Γ", "spin": "It was started with a moment, and lost it.", "outcome": "Each dopant gives 1 free hole to the host's valence band, or 6.8×10²⁰ cm⁻³.", "undoped_gap_eV": 2.167, "gap_change_eV": -0.031, "conduction_edge": {"shift_eV": 0.049, "weight_kept_percent": 99, "on_the_dopant_percent": 0.4}, "valence_edge": {"shift_eV": 0.081, "weight_kept_percent": 93, "on_the_dopant_percent": 0.8}, "free_holes": {"with_the_dopant": {"fermi_level_below_the_valence_edge_eV": 0.126, "fermi_level_below_the_conduction_edge_eV": 2.261, "optical_mass_in_electron_masses": 0.592, "unscreened_plasma_energy_eV": 1.26}, "undoped_in_a_uniform_background": {"gap_change_eV": 0.021, "fermi_level_below_the_valence_edge_eV": 0.146, "optical_mass_in_electron_masses": 0.562, "unscreened_plasma_energy_eV": 1.29}, "undoped_with_rigid_bands": {"fermi_level_below_the_valence_edge_eV": 0.146, "optical_mass_in_electron_masses": 0.56, "unscreened_plasma_energy_eV": 1.3, "states_at_the_fermi_level_per_eV_cm3": 6.9e+21}}, "band_at_the_fermi_surface": {"slope_over_the_undoped_band's": 0.95, "at_each_pair_of_k_points": [0.95, 0.95, 0.95, 0.94], "with_only_the_seven_nearest_put_down_to_the_array": 0.88, "with_the_array's_own_slowing": 0.85, "weight_kept_percent": 83, "on_the_dopant_percent": 1.2, "mostly_in_its_shell": "p", "on_the_replaced_atom_when_undoped_percent": 0.6}, "scattering_potential_for_holes_eV_ang3": 62.0}, "agreement": "The methods agree on the number of free carriers. At the undoped lattice the gap narrows in HSE06, r²SCAN, TASK and LAK. Against the rigid bands', the optical mass changes by no more than 8% in HSE06, r²SCAN, TASK and LAK."}, "run_times": ["PBEsol relaxation of a doped cell in VASP, 6 runs (64 atoms): 185 to 397 s each on 8 vCPUs (AMD EPYC, Intel Xeon).", "r²SCAN relaxation of a doped cell in VASP, 2 runs (64 atoms): 255 to 348 s each on 16 vCPUs (AMD EPYC, Intel Xeon).", "r²SCAN relaxation of a doped cell in VASP (64 atoms): 768 s on 32 vCPUs (AMD EPYC).", "r²SCAN bands of the doped cell in VASP (64 atoms): 458 s on 16 vCPUs (Intel Xeon).", "r²SCAN stress of the doped cell in VASP (64 atoms): 1,431 s on 16 vCPUs (AMD EPYC).", "r²SCAN stress of the undoped cell in VASP (64 atoms): 525 s on 16 vCPUs (AMD EPYC).", "r²SCAN bands of the doped cell in VASP (64 atoms): 996 s on 32 vCPUs (Intel Xeon).", "r²SCAN bands of the undoped cell in VASP (64 atoms): 530 s on 16 vCPUs (AMD EPYC).", "r²SCAN bands of the undoped cell with carriers in a uniform background in VASP (64 atoms): 531 s on 16 vCPUs (AMD EPYC).", "TASK bands of the doped cell in VASP (64 atoms): 617 s on 32 vCPUs (AMD EPYC).", "TASK bands of the undoped cell in VASP (64 atoms): 527 s on 16 vCPUs (Intel Xeon).", "TASK bands of the undoped cell with carriers in a uniform background in VASP (64 atoms): 395 s on 16 vCPUs (Intel Xeon).", "LAK bands of the doped cell in VASP (64 atoms): 502 s on 32 vCPUs (AMD EPYC).", "LAK bands of the undoped cell in VASP (64 atoms): 725 s on 16 vCPUs (AMD EPYC).", "LAK bands of the undoped cell with carriers in a uniform background in VASP (64 atoms): 463 s on 16 vCPUs (AMD EPYC).", "HSE06 bands of the doped cell in VASP (64 atoms): 1,319 s on 32 vCPUs (AMD EPYC).", "HSE06 bands of the undoped cell in VASP (64 atoms): 1,492 s on 32 vCPUs (Intel Xeon).", "HSE06 bands of the undoped cell with carriers in a uniform background in VASP (64 atoms): 995 s on 32 vCPUs (Intel Xeon)."]}